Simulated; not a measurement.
{"formula": "Y4SnC2S", "space_group": "P-6m2", "property": "electric field gradients and quadrupole couplings", "method": {"name": "r²SCAN", "program": "dft", "known_error": "In our tests on 74 crystals, 83 quadrupole couplings of various elements lay typically 10% from the measured ones, and within 25% four times in five, though small ones can be far off."}, "notes": ["The gradients are for atoms at rest. Vzz is the tensor's principal value of largest size. A coupling is the size of eQVzz/h, for the isotope's tabulated quadrupole moment Q (Stone, IAEA, INDC(NDS)-0833, 2021). A site's number counts its element's sites in the structure's order.", "Spin–orbit coupling is left out, which can move the gradients at and beside Sn. In our tests it moved some heavy elements' by next to nothing, and Bi's in Bi₂Se₃ by over half."], "caution": "Some of these results are doubtful; see the notes after them.", "structure": {"cell": {"a": 3.675, "c": 14.311}, "sites": [["Y", "2g", 0, 0, 0.3681], ["Y", "2h", "1/3", "2/3", 0.1809], ["Sn", "1a", 0, 0, 0], ["C", "2i", "2/3", "1/3", 0.2732], ["S", "1d", "1/3", "2/3", 0.5]], "relaxed_in": "r²SCAN", "starting_structure": "a calculated one from the Open Quantum Materials Database"}, "values": {"sites": {"Y1": {"Vzz_1e21_V_per_m2": -0.1, "asymmetry": 0.0}, "Y2": {"Vzz_1e21_V_per_m2": 1.74, "asymmetry": 0.0}, "Sn": {"Vzz_1e21_V_per_m2": -40.7, "asymmetry": 0.0}, "C": {"Vzz_1e21_V_per_m2": 0.44, "asymmetry": 0.0}, "S": {"Vzz_1e21_V_per_m2": 1.83, "asymmetry": 0.0, "Vzz_axis": "along c", "isotope": "33S", "quadrupole_coupling_size_MHz": 3.07, "highest_NQR_line_MHz": 1.54}}}, "ground_state": {"method": "r²SCAN", "program": "dft", "energy_above_hull_meV_per_atom": 54, "magnetic_order": "none"}, "notes_on_the_results": {"notes": ["By Löwdin's projections, S's p orbital along the axis of Vzz holds 1.58 electrons, and the two across it 1.62 each on average. These counts move charge from anions to cations, so they compare only between sites with like neighbours, and to about 0.03 electron. In our tests an imbalance of under 0.2 electron followed the gradient poorly.", "At Y1, Y2, Sn and C, a coarser mesh of k-points may change the gradient by up to a quarter, or by 0.04 × 10²¹ V/m² where it is small."]}, "run_times": {"this_property": ["r²SCAN single point with electric field gradients (8 atoms, 2,904 k-points): 7 s on 16 vCPUs (AMD EPYC).", "r²SCAN single point with electric field gradients (8 atoms, 1,445 k-points): 25 s on 4 vCPUs (Intel Xeon).", "r²SCAN single point (8 atoms, 784 k-points): 36 s on 4 vCPUs (Intel Xeon).", "Together these used 5.9 vCPU-minutes."]}}